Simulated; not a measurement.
{"formula": "PdAgZn2", "space_group": "P2/m", "property": "orbital make-up of the electronic states", "method": {"name": "r²SCAN, with Löwdin's projections of the states", "program": "our DFT code", "known_error": "In our tests on 61 crystals, our DFT code and VASP agreed within 0.05 eV on a centre and 1 point on a share nine times in ten, but another choice of orbitals often changes a share by 10 to 60% of itself, and typically moves a centre by 0.1 eV, or by 0.3 for an early metal's d and 0.7 for a metal's p."}, "notes": ["Our DFT code projects the states on free atoms' orbitals, made orthogonal by Löwdin's method, and our own script averages over energy, so counts and shares are approximate.", "A shell's centre is the mean energy of the middle 80% of its filled states, over all its element's atoms, and its marks are the means around their 10% and 90% points. Its count includes its share of the bonds, so a formally empty shell has one too.", "In our tests against measurement (in arXiv:1505.05245 and arXiv:2007.11150), r²SCAN put the d states of Zn and Cd 1.6 to 3.2 eV too high.", "Energies are from the Fermi level, and states are counted down to −12 eV, or −17 for Zn 3d. A shell may have gaps between its marks, so its centre is a mean and needn't be a level. Weight in a distant band can pull a mark far out, and the centre too.", "Densities of states are of both spins, and are converged to about 5%, except beside narrow peaks and in dips. Those at the Fermi level are averaged over about 0.1 eV, so beside a steep edge they take in its tail."], "caution": "Some of these results are doubtful; see the notes after them.", "structure": {"cell": {"a": 4.455, "b": 2.952, "c": 8.985, "beta": 94.55}, "sites": [["Pd", "2m", 0.2316, 0, 0.3815], ["Ag", "2m", 0.236, 0, 0.884], ["Zn", "2n", 0.2682, 0.5, 0.623], ["Zn", "2n", 0.2663, 0.5, 0.1438]], "relaxed_in": "r²SCAN", "starting_structure": "a calculated one from the Alexandria database"}, "values": {"filled_shells": {"Pd 4d": {"electrons_per_atom": 9.6, "centre_eV": -3.25, "lower_mark_eV": -5.4, "upper_mark_eV": -2.0}, "Ag 4d": {"electrons_per_atom": 9.9, "centre_eV": -5.46, "lower_mark_eV": -7.0, "upper_mark_eV": -4.3}, "Zn 3d": {"electrons_per_atom": 10.0, "centre_eV": -7.65, "lower_mark_eV": -8.1, "upper_mark_eV": -6.8}}, "states_at_the_fermi_level_per_eV_per_atom": 0.29, "mean_states_per_eV_per_atom_in_ranges_from_the_fermi_level": {"−1.5 to 0 eV": 0.29, "−0.3 to 0 eV": 0.31, "0 to 0.3 eV": 0.27, "0 to 1.5 eV": 0.26}, "shares_at_the_fermi_level_percent": {"Pd 4d": 19, "Ag 4d": 3, "Zn 3d": 1, "the rest": 76}, "states_at_the_fermi_level_per_eV_per_atom_of_its_element": {"Pd 4d": 0.22, "Ag 4d": 0.038, "Zn 3d": 0.006}}, "ground_state": {"method": "r²SCAN", "program": "our DFT code", "energy_above_hull_meV_per_atom": 36, "magnetic_order": "none"}, "notes_on_the_results": {"notes": ["Within 1.5 eV of the Fermi level the density of states, per eV and atom and averaged over about 0.1 eV, is highest (0.35) at −1.00 eV. Within 1.5 eV of the Fermi level it is lowest (0.22) at the upper end of that range.", "The rest of the states lies in shells that aren't named, such as most elements' outer s, or in no orbital, as between the atoms. At the Fermi level it is so large that the named shells are a poor description. Most metals' empty p shells aren't projected on, so their neighbours' counts and shares take in part of that weight."]}, "run_times": {"this_property": ["Our DFT code, r²SCAN single point with density of states (8 atoms, 384 k-points, 2,640-point k-mesh for the density of states): 41 s on 16 vCPUs (AMD EPYC)."]}}